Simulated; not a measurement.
{"formula": "K3Ca2PdO6", "space_group": "C2/m", "property": "orbital make-up of the electronic states", "method": {"name": "r²SCAN, with Löwdin's projections of the states", "program": "our DFT code", "known_error": "In our tests on 61 crystals, our DFT code and VASP agreed within 0.05 eV on a centre and 1 point on a share nine times in ten, but another choice of orbitals often changes a share by 10 to 60% of itself, and typically moves a centre by 0.1 eV, or by 0.3 for an early metal's d and 0.7 for a metal's p."}, "notes": ["Our DFT code projects the states on free atoms' orbitals, made orthogonal by Löwdin's method, and our own script averages over energy, so counts and shares are approximate.", "A shell's centre is the mean energy of the middle 80% of its filled states, over all its element's atoms, and its marks are the means around their 10% and 90% points. Its count includes its share of the bonds, so a formally empty shell has one too.", "What a shell has below the lowest energy that is counted, as in the 2s bands of N, O and F, is left out, so its count can be short.", "Energies are from the Fermi level, and states are counted down to −12 eV, or −17 for K 3p. A shell may have gaps between its marks, so its centre is a mean and needn't be a level. Weight in a distant band can pull a mark far out, and the centre too.", "Densities of states are of both spins, and are converged to about 5%, except beside narrow peaks and in dips. Those at the Fermi level are averaged over about 0.1 eV, so beside a steep edge they take in its tail.", "The empty d shell of K isn't projected on, though those of Ca, Sr and Ba are. So the other atoms' figures take in part of that weight, and can read up to about a fifth higher than they would beside one of those three.", "The rest of the states lies in shells that aren't named, such as most elements' outer s, or in no orbital, as between the atoms. Most metals' empty p shells aren't projected on, so their neighbours' counts and shares take in part of that weight.", "The empty d shell of Ca is projected on for the shares, and not for the counts.", "The d shell of Ca is wide enough to take in part of the neighbours' states, so its weight at the Fermi level can be too high.", "The remaining notes are on the crystal's structure and ground state.", "Without a U, r²SCAN can turn an insulating oxide or halide with moments into a metal.", "r²SCAN can give a metal moments that are too large, or that the real one lacks, and can choose the wrong order."], "values": {"filled_shells": {"K 3p": {"electrons_per_atom": 5.9, "centre_eV": -12.63, "lower_mark_eV": -13.1, "upper_mark_eV": -12.4}, "Pd 4d": {"electrons_per_atom": 7.8, "centre_eV": -3.88, "lower_mark_eV": -4.8, "upper_mark_eV": -0.4}, "O 2p": {"electrons_per_atom": 5.1, "centre_eV": -1.55, "lower_mark_eV": -4.0, "upper_mark_eV": -0.4}}, "states_at_the_fermi_level_per_eV_per_atom": 0.61, "mean_states_per_eV_per_atom_in_ranges_from_the_fermi_level": {"−1.5 to 0 eV": 1.2, "−0.3 to 0 eV": 0.66, "0 to 0.3 eV": 0.28, "0 to 1.5 eV": 0.056}, "shares_at_the_fermi_level_percent": {"O 2p": 66, "Pd 4d": 28, "Ca 3d": 2, "the rest": 4}, "states_at_the_fermi_level_per_eV_per_atom_of_its_element": {"Ca 3d": 0.075, "Pd 4d": 2.01, "O 2p": 0.8}}, "structure": {"cell": {"a": 5.798, "b": 10.025, "c": 6.365, "beta": 107.82}, "sites": [["K", "2a", 0, 0, 0], ["K", "4g", 0, 0.3321, 0], ["Ca", "4h", 0, 0.1664, 0.5], ["Pd", "2d", 0, 0.5, 0.5], ["O", "4i", 0.2694, 0, 0.6878], ["O", "8j", 0.2092, 0.3534, 0.687]], "relaxed_in": "r²SCAN", "starting_structure": "a calculated one from the Alexandria database"}, "ground_state": {"method": "r²SCAN", "program": "our DFT code", "energy_above_hull_meV_per_atom": 50, "magnetic_order": "ferromagnetic"}, "notes_on_the_results": {"notes": ["Within 1.5 eV of the Fermi level the density of states, per eV and atom and averaged over about 0.1 eV, is highest (1.78) at −0.90 eV. It stays above half of that from −1.48 to −0.28 eV. Within 1.5 eV of the Fermi level it is lowest (0.000) at +1.15 eV.", "The remaining notes are on the crystal's structure and ground state.", "The ground state's Fermi level lies about 0.2 eV below a gap of about 2.0 eV, with 1 hole between them for every 12 atoms."]}, "run_times": {"this_property": ["Our DFT code, r²SCAN single point with density of states, 2 runs (12 atoms, 384 k-points, 2,156-point k-mesh for the density of states, spin-polarised): 1.7 to 2.8 min each on 16 vCPUs (Intel Xeon).", "Of these, the runs added for the analysis of the shells (methods run: r²SCAN) used 27 vCPU-minutes.", "Of these, the runs added for the analysis of the Fermi level (methods run: r²SCAN) used 44 vCPU-minutes.", "A calculation may also rest on runs that weren't added for it."]}}